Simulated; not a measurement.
{"formula": "Ca2CuWO6", "space_group": "P2_1/c", "property": "Bader charges", "method": {"name": "r²SCAN+U (U = 3 eV on Cu and 3 eV on W), with Bader's analysis of the density", "program": "our DFT code", "known_error": "In our tests on over 100 crystals, our DFT code's and VASP's mean charges of an element differed by 0.01 e in the median, and by about 0.3 e at most, in perchlorates, where our DFT code's match a calculation with all the electrons."}, "notes": ["A Bader charge is not an oxidation state: in a salt it's usually smaller, and in an alloy it also counts how the atoms share the space.", "Our own script averages the atoms' charges, and gives any maximum of the density on a bond between two like atoms of a non-metal or metalloid to those atoms.", "The values leave out spin–orbit coupling.", "The remaining notes are on the crystal's structure and ground state.", "In our tests on ten oxides and oxychlorides of divalent Cu, the gap in r²SCAN with a U missed measured ones by 0.4 eV on average, and was from 1.0 too narrow to 0.4 too wide.", "r²SCAN+U can choose the wrong magnetic order, or give one to a crystal that really has none."], "values": {"mean_charges_e": {"Ca": 1.61, "Cu": 1.29, "W": 3.16, "O": -1.28}, "mean_basin_volumes_Å3": {"Ca": 11.3, "Cu": 8.9, "W": 8.4, "O": 12.7}}, "structure": {"cell": {"a": 5.474, "b": 5.702, "c": 9.236, "beta": 126.3}, "sites": [["Ca", "4e", 0.2395, 0.0595, 0.7487], ["Cu", "2a", 0, 0, 0], ["W", "2d", 0.5, 0, 0.5], ["O", "4e", 0.1671, 0.1805, 0.4548], ["O", "4e", 0.2727, 0.718, 0.4499], ["O", "4e", 0.3409, 0.0312, 0.2499]], "relaxed_in": "r²SCAN+U (U = 3 eV on Cu and 3 eV on W)", "starting_structure": "a calculated one from the Alexandria database"}, "ground_state": {"method": "r²SCAN+U", "program": "our DFT code", "energy_above_hull_meV_per_atom": 40, "magnetic_order": "antiferromagnetic"}, "run_times": {"this_property": ["Our DFT code, r²SCAN+U single point with Bader charges (40 atoms, 96 k-points, spin-polarised): 64 s on 16 vCPUs (AMD EPYC)."]}}